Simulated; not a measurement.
{"formula": "Cs2NaYCl6", "space_group": "Fm-3m", "property": "band gap", "method": {"name": "HSE06, without phonons or spin–orbit coupling, but for the values that name the coupling", "program": "dft"}, "values": {"band_gap_eV": 6.51, "gap_type": "direct", "valence_top_at": "Γ", "conduction_bottom_at": "Γ", "least_direct_gap_eV": 6.51, "band_gap_with_spin_orbit_eV": 6.47}, "structure": {"cell": {"a": 10.64}, "sites": [["Cs", "8c", 0.25, 0.25, 0.25], ["Na", "4a", 0, 0, 0], ["Y", "4b", 0.5, 0.5, 0.5], ["Cl", "24e", 0.254, 0, 0]], "relaxed_in": "r²SCAN+rVV10", "starting_structure": "a measured one from the Crystallography Open Database"}, "ground_state": {"method": "r²SCAN+rVV10", "program": "dft", "energy_above_hull_meV_per_atom": 0, "band_gap_eV": 5.59, "magnetic_order": "none"}, "notes_on_the_results": {"notes": ["The gap with spin–orbit coupling is HSE06's, less the 0.04 eV that the coupling takes from the gap in r²SCAN on this structure."], "on_the_method": {"known_error": "In our tests on 19 halides to which it gave over 6 eV, HSE06 was 2 eV narrower than the measured gap on average."}}, "run_times": {"this_property": ["HSE06 single point with band energies (10 atoms, 16 k-points, bands at 2 k-points): 13 s on 16 vCPUs (Intel Xeon).", "r²SCAN single point, 2 runs (10 atoms): 5 s (3×3×3 k-mesh) and 6 s (5×5×5 k-mesh) on 4 vCPUs.", "r²SCAN single point with band energies, 2 runs (10 atoms, 3×3×3 k-mesh): 6 s (bands at 2 k-points) and 7 s (bands at 20 k-points) on 4 vCPUs (AMD EPYC).", "r²SCAN+SOC single point with band energies (10 atoms, 3×3×3 k-mesh, with a search for the band edges over many further k-points): 3 s on 16 vCPUs (AMD EPYC).", "Together these used 5.9 vCPU-minutes.", "Of these, the runs added for a study of the band edges with spin–orbit coupling (methods run: r²SCAN, r²SCAN+SOC) used 2.4 vCPU-minutes.", "A calculation may also rest on runs that weren't added for it."]}}